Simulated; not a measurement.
{"formula": "MnSnSb", "space_group": "Fmmm", "property": "Bader charges", "method": {"name": "r²SCAN, with Bader's analysis of the density", "program": "our DFT code", "known_error": "In our tests on over 100 crystals, our DFT code's and VASP's mean charges of an element differed by 0.01 e in the median, and by about 0.3 e at most, in perchlorates, where our DFT code's match a calculation with all the electrons."}, "notes": ["A Bader charge is not an oxidation state: in a salt it's usually smaller, and in an alloy it also counts how the atoms share the space.", "Our own script averages the atoms' charges, and gives any maximum of the density on a bond between two like atoms of a non-metal or metalloid to those atoms.", "Electrons between the atoms, as in an electride, count as an atom's unless the density has a maximum there.", "The values leave out spin–orbit coupling.", "The remaining notes are on the crystal's structure and ground state.", "r²SCAN puts grey tin, the reference for Sn, about 0.1 eV per atom too far below white tin, the metal (against the real difference in Mehl et al., arXiv:2010.07168). So a metal's formation energy can be about 0.1 eV too high for each Sn atom, as our fit to measured intermetallics also finds, with a wide scatter. That changes its energy above the hull only where elemental Sn is a competing phase.", "r²SCAN can give a metal moments that are too large, or that the real one lacks, and can choose the wrong order.", "r²SCAN's large moments on Mn made several metals' volumes over 5% too large in our tests."], "caution": "The crystal's structure or ground state is in some doubt; see the notes after the results.", "structure": {"cell": {"a": 5.825, "b": 9.179, "c": 9.712}, "sites": [["Mn", "8f", 0.25, 0.25, 0.25], ["Sn", "8h", 0, 0.1649, 0], ["Sb", "8i", 0, 0, 0.3403]], "relaxed_in": "r²SCAN", "starting_structure": "a calculated one, made by putting other elements into a structure from the Materials Project or the Crystallography Open Database and relaxing it with the learned potential PET-OMat"}, "values": {"mean_charges_e": {"Mn": 0.45, "Sn": -0.1, "Sb": -0.35}, "mean_basin_volumes_Å3": {"Mn": 13.8, "Sn": 24.7, "Sb": 26.4}}, "ground_state": {"method": "r²SCAN", "program": "our DFT code", "energy_above_hull_meV_per_atom": 175, "magnetic_order": "antiferromagnetic"}, "notes_on_the_results": {"notes": ["The remaining notes are on the crystal's structure and ground state.", "Against the structure on which the magnetic orders were first compared, the lowest one's relaxation strains the crystal by up to 3.6%."]}, "run_times": {"this_property": ["Our DFT code, r²SCAN single point with Bader charges (6 atoms, 9×9×9 k-mesh, spin-polarised): 29 s on 16 vCPUs (AMD EPYC)."]}}